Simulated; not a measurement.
{"formula": "NaLiSnAs2", "space_group": "C2/m", "property": "relaxed structure and formation energy", "method": {"name": "r²SCAN+rVV10", "program": "dft"}, "notes": ["A learned potential took the relaxation's first steps, and DFT finished it. No distortion of lower symmetry was looked for, except any that an order of spins or orbitals brings, so the crystal may be unstable against one.", "The values with spin–orbit coupling rest on a further run, with no atom moved. All the others leave it out.", "The hull is built from a list of measured and predicted phases of these elements, in the same method. Most of those were relaxed by a learned potential and then loosely by DFT, which in a few left the potential's cell as it was.", "A label such as As1 counts that element's sites, in the structure's order.", "Our list of phases has no other structure of this formula, so none was compared."], "caution": "Some of these results are doubtful; see the notes after them.", "values": {"formation_energy_eV_per_atom": -0.445, "energy_above_hull_meV_per_atom": 41, "cohesive_energy_eV_per_atom": 2.91, "band_gap_eV": 0.23, "gap_is_direct": true, "least_direct_gap_eV": 0.23, "density_g_per_cm3": 4.01, "volume_Å3_per_atom": 24.69, "magnetic_order": "none", "formation_energy_with_spin_orbit_eV_per_atom": -0.444, "band_gap_with_spin_orbit_eV": 0.2, "least_direct_gap_with_spin_orbit_eV": 0.2, "dimensions_of_bonding": 3, "is_polar": false, "nearest_neighbours_Å": {"Li–As": 2.55, "Sn–As": 2.61, "Na–As": 2.9}, "neighbours": {"Na": "5 As (1 at 2.90, 2 at 3.00 and 2 at 3.64 Å) and 3 Li (1 at 3.31 and 2 at 3.56 Å) [1 more As at 3.92 Å]", "Li": "4 As (2 at 2.55, 1 at 2.57 and 1 at 2.65 Å) and 2 Sn at 3.02 Å [LiAs₄ tetrahedron, angles 105 to 112°]", "Sn": "4 As (1 at 2.61, 2 at 2.65 and 1 at 2.69 Å) and 2 Li at 3.02 Å [SnAs₄ tetrahedron, angles 96 to 119°]", "As1": "2 Sn at 2.65 Å, 1 Li at 2.65 Å and 3 Na (1 at 2.90 and 2 at 3.64 Å)", "As2": "3 Li (2 at 2.55 and 1 at 2.57 Å), 2 Sn at 2.61 and 2.69 Å and 2 Na at 3.00 Å"}, "shortest_distances_of_other_pairs_Å": {"Li–Li": 3.13, "Sn–Sn": 3.54, "Na–Sn": 3.87}, "lowest_mixture_of_other_formulas": [{"formula": "NaSn2As2", "space_group": "R-3m", "share_of_atoms": 0.455, "formation_energy_eV_per_atom": -0.325, "structure_is_from": "the Materials Project"}, {"formula": "Li11SnAs5", "space_group": "Cm", "share_of_atoms": 0.309, "formation_energy_eV_per_atom": -0.733, "structure_is_by_analogy": true}, {"formula": "NaAs", "space_group": "P2_1/c", "share_of_atoms": 0.191, "formation_energy_eV_per_atom": -0.509, "structure_is_from": "the Materials Project"}, {"formula": "Na3As7", "space_group": "P2_1/c", "share_of_atoms": 0.045, "formation_energy_eV_per_atom": -0.335, "structure_is_from": "the Materials Project"}], "energy_above_that_mixture_meV_per_atom": 41}, "structure": {"cell": {"a": 13.709, "b": 4.231, "c": 8.736, "beta": 102.91}, "sites": [["Na", "4i", 0.1366, 0, 0.1807], ["Li", "4i", 0.1878, 0, 0.5694], ["Sn", "4i", 0.4304, 0, 0.3032], ["As", "4i", 0.1535, 0, 0.8559], ["As", "4i", 0.3768, 0, 0.5818]], "relaxed_in": "r²SCAN+rVV10", "before_relaxation": {"source": "a calculated one from the Alexandria database", "space_group": "C2/m", "cell": {"a": 13.908, "b": 4.308, "c": 8.818, "beta": 103.99}, "sites": [["Na", "4i", 0.1394, 0, 0.1817], ["Li", "4i", 0.1874, 0, 0.5691], ["Sn", "4i", 0.4281, 0, 0.3017], ["As", "4i", 0.1586, 0, 0.8576], ["As", "4i", 0.3772, 0, 0.5826]]}}, "notes_on_the_results": {"notes": ["With a gap as narrow as this crystal's, r²SCAN+rVV10 can put the wrong valley lowest, as it does in Ge.", "Through its 5 As, Na shares edges with 4 Na, 3 Li and 1 Sn, and corners with 3 Li and 8 Sn. Through its 4 As, Li shares edges with 3 Na, 2 Li and 2 Sn, and corners with 3 Na, 2 Li (Li–As–Li 112°) and 4 Sn. Through its 4 As, Sn shares edges with 1 Na, 2 Li and 1 Sn, and corners with 8 Na, 4 Li and 2 Sn (Sn–As–Sn 106°).", "The formation energy is relative to bcc Na, bcc Li, grey Sn and grey As.", "No moments survive from a start with parallel spins.", "The band gap is direct, at Γ.", "Spin–orbit coupling changes the gap by at most a third, and on average narrows the direct gaps by under a third of the least one, so the bands are taken not to be inverted by it.", "In r²SCAN+rVV10, a gap as narrow as this crystal's is often half the real one, or less."], "on_the_method": {"known_error": "On compounds with a large volume per atom in our tests, it missed measured formation enthalpies by 0.06 eV per atom and volumes by 1.7% on average. Its competing phases and elements may have used any of our builds. Put on one zero, their energies agreed within 0.13 meV per atom in nine of ten, but about one magnetic run in fifty ended in another state."}}, "run_times": {"relaxation_and_ground_state": ["The learned potential PET-MAD, first guess at the structure, which DFT may not use (10 atoms): 8 s on 4 vCPUs (AMD EPYC).", "r²SCAN+rVV10 single point, 4 runs (10 atoms): from 10 s (60 k-points, light settings) to 18 s (48 k-points, spin-polarised) on 4 vCPUs (Intel Xeon), summing to 53 s.", "r²SCAN+rVV10 single point (10 atoms, 200 k-points): 9 s on 16 vCPUs (Intel Xeon).", "r²SCAN+rVV10 relaxation (10 atoms, 96 k-points, 7 steps): 9 s on 16 vCPUs (Intel Xeon).", "r²SCAN+rVV10 single point with band energies (10 atoms, 108 k-points, bands at 138 k-points): 11 s on 16 vCPUs (Intel Xeon).", "r²SCAN+rVV10 single point with band energies, 2 runs (10 atoms, 108 k-points): 15 s (bands at 5 k-points) and 19 s (bands at 15 k-points) on 4 vCPUs (Intel Xeon).", "r²SCAN+rVV10+SOC single point with band energies, 2 runs (10 atoms, 60 k-points): 8 s (bands at 9 k-points) and 11 s (with a search for the band edges over many further k-points) on 16 vCPUs (Intel Xeon).", "Together these used 19 vCPU-minutes."]}}